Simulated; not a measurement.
{"material": "amorphous SiO₂/largely crystalline HfO₂ with an oxide layer of 75% Sc and 25% Mo", "family": "dipole layers between amorphous silica and largely crystalline hafnia", "design": {"dopant": "Sc", "codopant": "Mo", "share": 25}, "added_cations_1e14_per_cm2": {"Mo": 1.81, "Sc": 5.44}, "method": "Learned potentials made this structure. NEP89 quenched the two films, and PET-MAD relaxed them, and then, with every mass set to 25 u, melted the middle of the stack at 5000 K, held it at 3200 K for 4.5 ps, cooled it to 1400 K in 9 ps and then to 100 K, and relaxed it. r²SCAN at 500 eV (PAW, Γ point, dipole correction) then relaxed it for up to 12 steps, towards 0.12 eV/Å. Atoms tagged 0 stayed where the potentials put them, and those tagged 2 moved as one body. The undoped stacks' and crystalline oxides' values were calculated beforehand in the DFT code, with the same PAW files. A threshold shift is the vacuum step of a blank, which is the same stack with a layer of HfO₂, less this stack's.", "check_against_measurements": "This method missed its check: for six elements, differences between mean shifts were 0.32 V off, where 0.25 was allowed and predicting no change gives 0.44. That supports a large change's direction, and not its size. The other quantities are unchecked. No measured shift was compared for Mo. Measured with Sc alone, in other stacks: −0.05 V for a whole film of its oxide, with fixed charge taken out (Adachi et al., ECS Transactions 11(4), 157, 2007).", "limits": "There is no silicon channel, gate metal or fixed charge, and the layer was put at the interface by hand. The potentials have no explicit long-range electrostatics. PET-MAD's energies favour large dipoles more than r²SCAN's do, so it probably exaggerates differences between layers. The slab's free faces can set its gap. The melt's height is fixed by an assumed volume for each oxide, which the added thickness mostly repeats.", "note": "This is one small glass. Its step scatters from glass to glass by 0.6 to 1.2 V, depending on the layer, so only the mean of many is a prediction. A state's shares are as the DFT code divides it among the atoms, and another division would give other shares.", "zero_of_the_shifts": "The blank only adds HfO₂ to HfO₂, which should shift nothing, yet its vacuum step lies 0.26 ± 0.05 V from that of the stack with no layer, for an unknown cause. So the zero of these shifts is unsure by about that much, and those from the blank were mostly more negative than the measured ones. This layer's mean shift is negative from the blank and positive from the stack with no layer, so the calculation doesn't show which way it moves a threshold.", "threshold_shift_of_all_cells_V": {"mean": -0.052, "standard_error": 0.078, "cells": 125, "mean_from_the_stack_with_no_layer": 0.204}, "r2SCAN": {"vacuum_step_hafnia_less_silica_eV": -0.928, "slab_gap_eV": 2.737, "highest_filled_state_shares": {"O": 0.95, "Si": 0.0, "Hf": 0.05, "Sc": 0.0, "Mo": 0.0}, "lowest_empty_state_shares": {"O": 0.39, "Si": 0.0, "Hf": 0.03, "Sc": 0.04, "Mo": 0.53}, "threshold_shift_V": -0.423, "largest_force_left_eV_per_angstrom": 0.074, "dopants": {"Mo": {"effective_coordination_number": 3.88, "oxygen_bond_angstrom": 1.766, "share_of_its_oxygens_on_Si": 0.12, "share_of_its_oxygens_on_Hf": 0.38}, "Sc": {"effective_coordination_number": 5.21, "oxygen_bond_angstrom": 2.103, "share_of_its_oxygens_on_Si": 0.2, "share_of_its_oxygens_on_Hf": 0.64}}, "Si_O_Si_bridges": 47, "oxygens_on_one_Si": 3, "O_O_bonds": 0}, "structure_from_the_learned_potentials": {"cell_angstrom": [10.5, 10.5, 29.0], "elements": "O O O O Si O O Si O Si O Si O O O O O Si Si O O Si Si Si O Si O O O Si O O O Si Si O O O Si O Si O O Si O Si O O Si O O O O O Si O O O O O O Si O Si Si O O O Si O O Si O O Hf O O O O O Hf O Hf Hf O O O Hf Hf O Hf Hf O O Hf Hf O O O O O O O O O Hf O O Hf Hf O O O O O O O Hf O O O Hf Hf Hf O Hf Hf O O O Hf O O O Hf O O O Hf O Hf O Hf O Sc Mo O O Sc O O Sc O Sc O O O O O O Mo O O O O Sc Sc", "tags": "11101010110011101010101001111111010100000111000000000001100111001111000111221212221211212222211111112212122121221211212111211122221221122111212211111111111111111111111", "positions_angstrom": [[2.347, 5.859, 11.492], [7.871, 7.382, 10.136], [9.803, 2.907, 11.758], [5.884, 2.443, 5.506], [0.702, 2.015, 11.779], [0.564, 1.267, 5.421], [7.128, 2.347, 11.871], [8.22, 1.629, 8.306], [9.119, 5.869, 8.853], [3.582, 5.44, 10.483], [4.979, 0.571, 7.272], [3.121, 4.092, 7.689], [6.755, 10.371, 12.41], [0.513, 9.51, 9.708], [0.996, 8.249, 12.008], [8.508, 2.124, 5.267], [9.16, 9.604, 11.648], [9.2, 8.319, 5.884], [1.521, 8.459, 8.975], [8.0, 7.351, 5.278], [5.818, 0.765, 9.991], [5.835, 0.018, 8.525], [8.223, 9.877, 12.939], [1.862, 1.843, 8.784], [3.276, 1.653, 5.638], [4.363, 7.888, 9.03], [8.465, 2.099, 9.78], [3.102, 4.993, 9.018], [10.034, 6.115, 11.449], [1.014, 6.758, 11.234], [7.994, 4.598, 10.889], [1.128, 7.047, 9.648], [7.012, 6.582, 7.554], [8.773, 5.935, 10.419], [3.934, 6.487, 6.176], [3.062, 8.804, 9.386], [9.583, 1.3, 7.503], [5.411, 6.386, 5.482], [4.66, 1.943, 6.456], [0.157, 7.94, 5.234], [6.974, 6.236, 5.953], [0.869, 0.376, 11.975], [3.28, 1.935, 9.688], [8.364, 3.036, 11.078], [1.915, 0.639, 7.692], [9.534, 1.0, 5.9], [1.792, 3.168, 7.821], [2.84, 7.321, 5.317], [8.152, 7.243, 8.515], [7.395, 0.229, 8.118], [2.162, 9.77, 5.431], [4.149, 7.168, 7.618], [7.429, 4.682, 5.635], [3.195, 5.057, 6.401], [1.643, 8.293, 5.814], [4.637, 1.619, 12.044], [4.529, 6.755, 10.207], [9.048, 9.944, 5.632], [7.467, 2.858, 7.548], [8.09, 8.442, 13.762], [4.234, 4.08, 11.109], [6.115, 1.118, 11.552], [4.41, 3.12, 7.545], [1.981, 0.748, 6.046], [3.622, 2.557, 11.151], [0.807, 1.942, 10.014], [5.587, 8.942, 8.838], [2.276, 2.585, 12.087], [7.337, 3.072, 5.94], [9.196, 7.953, 7.486], [1.437, 8.235, 7.411], [0.25, 9.579, 11.311], [2.237, 3.422, 17.991], [0.356, 8.575, 20.073], [2.181, 0.477, 23.338], [0.429, 6.876, 23.762], [6.894, 10.402, 16.218], [2.185, 9.724, 21.754], [7.604, 8.418, 20.074], [5.682, 9.731, 21.75], [9.18, 0.478, 23.336], [5.682, 7.204, 21.951], [9.004, 9.86, 19.673], [5.681, 0.481, 23.334], [5.414, 7.597, 14.678], [0.509, 2.168, 13.614], [5.681, 1.954, 21.944], [7.435, 1.457, 17.348], [7.433, 8.318, 22.234], [7.432, 4.435, 23.707], [5.681, 5.73, 23.339], [0.433, 3.063, 22.236], [3.933, 4.434, 23.71], [9.21, 3.238, 18.013], [7.489, 7.209, 18.438], [8.362, 4.603, 16.511], [0.154, 0.658, 19.503], [3.493, 8.609, 15.936], [7.396, 5.798, 19.945], [4.025, 3.16, 19.969], [0.432, 4.433, 23.707], [9.182, 7.199, 21.941], [7.683, 0.655, 19.095], [7.435, 6.878, 23.761], [6.824, 5.159, 17.654], [7.432, 3.068, 22.233], [2.182, 7.196, 21.948], [9.322, 5.946, 18.056], [3.93, 8.316, 22.238], [9.026, 4.51, 19.671], [7.432, 9.685, 23.709], [0.43, 9.683, 23.704], [0.456, 3.567, 19.968], [2.182, 1.946, 21.946], [2.581, 4.016, 14.748], [4.196, 5.594, 19.229], [3.93, 6.876, 23.766], [5.88, 4.395, 19.469], [9.183, 1.949, 21.946], [5.507, 7.773, 18.046], [7.512, 3.278, 20.122], [2.388, 4.598, 19.627], [3.931, 3.067, 22.236], [1.907, 9.834, 19.741], [9.318, 0.708, 16.885], [0.501, 2.124, 18.157], [2.181, 5.727, 23.339], [5.681, 4.482, 21.752], [3.931, 1.626, 23.762], [3.933, 9.685, 23.711], [3.959, 2.141, 17.958], [7.43, 1.628, 23.759], [9.179, 9.727, 21.751], [1.002, 1.689, 16.218], [5.526, 8.903, 16.427], [9.182, 4.476, 21.75], [0.432, 1.624, 23.765], [1.666, 6.32, 19.01], [2.686, 10.379, 16.591], [3.528, 8.575, 20.057], [9.181, 5.729, 23.333], [7.745, 5.54, 14.814], [0.432, 8.313, 22.233], [2.184, 4.475, 21.754], [8.831, 9.327, 16.008], [1.4, 5.215, 15.189], [6.56, 6.44, 12.531], [2.393, 0.924, 18.509], [0.381, 7.494, 17.895], [10.324, 4.453, 15.627], [5.854, 2.755, 18.006], [3.518, 7.385, 18.544], [9.124, 8.63, 18.024], [9.732, 1.806, 15.092], [0.19, 8.369, 15.838], [4.534, 10.48, 17.478], [8.929, 0.192, 14.142], [7.412, 7.84, 16.327], [1.92, 8.894, 17.939], [1.949, 6.295, 16.464], [6.955, 6.977, 14.069], [1.264, 6.388, 13.872], [2.127, 10.32, 14.615], [7.999, 2.798, 15.762], [3.548, 1.769, 16.042], [2.289, 1.903, 14.386], [1.749, 8.332, 14.662]]}, "structure_after_r2SCAN": {"cell_angstrom": [10.5, 10.5, 29.0], "elements": "O O O O Si O O Si O Si O Si O O O O O Si Si O O Si Si Si O Si O O O Si O O O Si Si O O O Si O Si O O Si O Si O O Si O O O O O Si O O O O O O Si O Si Si O O O Si O O Si O O Hf O O O O O Hf O Hf Hf O O O Hf Hf O Hf Hf O O Hf Hf O O O O O O O O O Hf O O Hf Hf O O O O O O O Hf O O O Hf Hf Hf O Hf Hf O O O Hf O O O Hf O O O Hf O Hf O Hf O Sc Mo O O Sc O O Sc O Sc O O O O O O Mo O O O O Sc Sc", "tags": "11101010110011101010101001111111010100000111000000000001100111001111000111221212221211212222211111112212122121221211212111211122221221122111212211111111111111111111111", "positions_angstrom": [[2.317, 5.877, 11.476], [7.843, 7.377, 10.121], [9.79, 3.061, 11.604], [5.884, 2.443, 5.506], [0.594, 2.034, 11.694], [0.564, 1.267, 5.421], [7.105, 2.333, 11.87], [8.22, 1.629, 8.306], [9.1, 5.86, 8.837], [3.555, 5.448, 10.481], [4.979, 0.571, 7.272], [3.121, 4.092, 7.689], [6.636, 10.32, 12.273], [0.473, 9.486, 9.663], [0.896, 8.247, 12.004], [8.508, 2.124, 5.267], [9.068, 9.558, 11.524], [9.2, 8.319, 5.884], [1.495, 8.424, 8.979], [8.0, 7.351, 5.278], [5.77, 0.838, 9.939], [5.835, 0.018, 8.525], [8.078, 9.768, 12.783], [1.862, 1.843, 8.784], [3.276, 1.653, 5.638], [4.345, 7.888, 9.035], [8.41, 2.068, 9.791], [3.089, 4.99, 9.016], [9.958, 6.087, 11.431], [0.944, 6.725, 11.255], [7.87, 4.608, 10.824], [1.069, 7.032, 9.665], [7.012, 6.582, 7.554], [8.715, 5.916, 10.394], [3.934, 6.487, 6.176], [3.029, 8.774, 9.403], [9.583, 1.3, 7.503], [5.411, 6.386, 5.482], [4.66, 1.943, 6.456], [0.157, 7.94, 5.234], [6.974, 6.236, 5.953], [0.757, 0.386, 11.887], [3.25, 1.948, 9.7], [8.3, 3.066, 11.042], [1.915, 0.639, 7.692], [9.534, 1.0, 5.9], [1.792, 3.168, 7.821], [2.84, 7.321, 5.317], [8.152, 7.243, 8.515], [7.395, 0.229, 8.118], [2.162, 9.77, 5.431], [4.149, 7.168, 7.618], [7.429, 4.682, 5.635], [3.195, 5.057, 6.401], [1.643, 8.293, 5.814], [4.587, 1.63, 12.029], [4.512, 6.749, 10.199], [9.048, 9.944, 5.632], [7.467, 2.858, 7.548], [7.891, 8.318, 13.549], [4.171, 4.085, 11.137], [6.054, 1.14, 11.509], [4.41, 3.12, 7.545], [1.981, 0.748, 6.046], [3.555, 2.568, 11.171], [0.757, 1.938, 9.956], [5.564, 8.953, 8.86], [2.179, 2.561, 12.059], [7.337, 3.072, 5.94], [9.196, 7.953, 7.486], [1.437, 8.235, 7.411], [0.166, 9.571, 11.25], [1.876, 3.208, 17.778], [-0.017, 8.343, 19.817], [1.808, 0.258, 23.086], [0.055, 6.657, 23.51], [6.586, 10.243, 15.997], [1.811, 9.505, 21.502], [7.239, 8.22, 19.818], [5.308, 9.512, 21.498], [8.807, 0.259, 23.084], [5.308, 6.985, 21.699], [8.637, 9.665, 19.433], [5.308, 0.262, 23.082], [5.131, 7.575, 14.372], [0.274, 2.129, 13.474], [5.308, 1.735, 21.692], [7.098, 1.302, 17.129], [7.059, 8.099, 21.982], [7.058, 4.217, 23.455], [5.308, 5.512, 23.087], [0.059, 2.844, 21.984], [3.559, 4.216, 23.458], [8.875, 3.065, 17.769], [7.134, 7.028, 18.192], [8.013, 4.446, 16.261], [-0.195, 0.434, 19.3], [3.163, 8.398, 15.738], [7.026, 5.608, 19.689], [3.663, 2.962, 19.746], [0.058, 4.214, 23.455], [8.808, 6.98, 21.689], [7.329, 0.471, 18.866], [7.061, 6.659, 23.509], [6.472, 4.964, 17.399], [7.059, 2.849, 21.981], [1.808, 6.978, 21.696], [8.956, 5.771, 17.816], [3.557, 8.097, 21.986], [8.661, 4.315, 19.426], [7.058, 9.467, 23.457], [0.056, 9.464, 23.452], [0.089, 3.338, 19.731], [1.808, 1.728, 21.694], [2.313, 3.893, 14.642], [3.823, 5.375, 18.933], [3.556, 6.657, 23.514], [5.521, 4.207, 19.215], [8.809, 1.731, 21.694], [5.167, 7.573, 17.776], [7.153, 3.088, 19.862], [2.023, 4.4, 19.387], [3.557, 2.848, 21.984], [1.536, 9.6, 19.504], [9.018, 0.584, 16.712], [0.139, 1.907, 17.966], [1.808, 5.508, 23.087], [5.307, 4.263, 21.5], [3.557, 1.408, 23.51], [3.559, 9.466, 23.459], [3.608, 1.936, 17.791], [7.057, 1.409, 23.507], [8.806, 9.508, 21.499], [0.711, 1.5, 16.024], [5.201, 8.74, 16.188], [8.809, 4.257, 21.498], [0.058, 1.406, 23.513], [1.29, 6.111, 18.783], [2.37, 10.171, 16.398], [3.163, 8.34, 19.799], [8.808, 5.51, 23.081], [7.433, 5.421, 14.589], [0.059, 8.094, 21.981], [1.81, 4.256, 21.502], [8.536, 9.196, 15.807], [1.082, 5.061, 14.989], [6.344, 6.368, 12.319], [2.047, 0.705, 18.309], [0.023, 7.297, 17.674], [9.992, 4.294, 15.384], [5.501, 2.56, 17.779], [3.168, 7.177, 18.258], [8.776, 8.457, 17.777], [9.469, 1.715, 14.934], [-0.121, 8.24, 15.598], [4.211, 10.278, 17.266], [8.744, 0.072, 14.005], [7.093, 7.68, 16.057], [1.57, 8.685, 17.702], [1.582, 6.148, 16.274], [6.694, 6.901, 13.868], [0.983, 6.234, 13.654], [1.86, 10.168, 14.421], [7.666, 2.634, 15.542], [3.25, 1.588, 15.872], [2.039, 1.757, 14.266], [1.433, 8.194, 14.409]]}, "run_times": ["melt and quench of 2 cells with the learned potential PET-MAD, 64 runs (167 atoms): 2,486 to 5,265 s each on 4 vCPUs (AMD EPYC, Intel Xeon).", "r²SCAN relaxation, 127 runs (167 atoms): 100 to 968 s each on 16 vCPUs (AMD EPYC, Intel Xeon).", "HSE06 single point, 4 runs (167 atoms): 435 to 449 s each on 16 vCPUs (AMD EPYC)."]}